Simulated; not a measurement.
{"formula": "BaMnF6", "space_group": "Fm-3m", "property": "refractive index and optical absorption", "method": {"name": "r²SCAN+U by independent particles, moved to HSE06's gap, without excitons, local fields, phonons or spin–orbit coupling", "program": "dft", "known_error": "We have no test on magnets, and in our tests on 54 other crystals with direct gaps over 1.2 eV, it missed the refractive index measured below the gap by 3% on average."}, "notes": ["In a magnet one shift for all transitions is crude, and those within an ion's own shell, which colour many such crystals, are missing.", "The onsets share the error of HSE06's gap. In our tests on 44 magnetic insulators of 3d metals, HSE06 missed the measured gap, mostly an edge of absorption, by 0.7 eV on average, and was usually too wide.", "The remaining notes are on the crystal's structure and ground state.", "In our tests on five chlorides and bromides, the gap in r²SCAN with a U was up to 1.5 eV too narrow. We have tested no fluoride, whose gap may be several eV too narrow.", "r²SCAN+U can choose the wrong magnetic order, or give one to a crystal that really has none."], "caution": "The crystal's structure or ground state is in some doubt; see the notes after the results.", "values": {"refractive_index_at_long_wavelengths": 1.45, "electronic_permittivity": 2.09, "refractive_index_at_589_nm": 1.46, "abbe_number": 40, "onset_of_direct_absorption_at_1_per_μm_eV": 6.19, "onset_above_band_gap_eV": 0.38, "onset_of_direct_absorption_at_10_per_μm_eV": 6.62, "direct_absorption_at_589_nm_per_μm": 0, "efficiency_of_an_ideal_solar_cell_0.5_μm_thick_by_direct_absorption_percent": 0.0}, "structure": {"cell": {"a": 8.78}, "sites": [["Ba", "4a", 0, 0, 0], ["Mn", "4b", 0.5, 0.5, 0.5], ["F", "24e", 0.2939, 0, 0]], "relaxed_in": "r²SCAN+U (U = 1.7 eV on Mn)", "starting_structure": "a calculated one from the Alexandria database"}, "ground_state": {"method": "r²SCAN+U", "program": "dft", "energy_above_hull_meV_per_atom": 90, "magnetic_order": "antiferromagnetic", "kind_of_order_is_decided_in_this_method": false}, "notes_on_the_results": {"notes": ["Every transition is moved up by 1.65 eV, which makes the least direct gap 5.82 eV, as in HSE06. That is also its band gap, to within 0.02 eV.", "The transition across r²SCAN+U's least direct gap is forbidden or nearly so: its Kane energy 2|p|²/m is under 0.01 eV. The first transition at that point whose mean Kane energy is 1 eV or more lies 0.82 eV higher.", "Direct absorption that is under 1 per μm, but can still matter in a thick piece, begins at the least direct gap of 5.82 eV.", "Some polarisation reaches 1 per μm at 6.03 eV, and each has done so by 6.18 eV. But they don't all reach it at once until 6.55 eV.", "Up to 13 eV, the mean ε₂, smoothed by 0.1 eV, has 6 peaks, of which the lowest in energy and the most prominent are 3.4 at 6.7 eV, 3.5 at 7.3 eV, 4.0 at 8.3 eV and 2.5 at 9.7 eV.", "The remaining notes are on the crystal's structure and ground state.", "The crystal lies 90 meV per atom above another structure of this formula, one built by analogy with a form of BaCrF₆, in space group R-3m.", "The magnetic order is undecided, since the lowest states are too close to rank with confidence.", "The gap depends on the order: in r²SCAN+U and on the same k-points, another state, with a net moment of 3.0 μB per formula unit, has a gap that is 0.19 eV narrower."]}, "run_times": {"this_property": ["HSE06 single point with band energies (16 atoms, 25 k-points, bands at 4 k-points, spin-polarised): 34 s on 16 vCPUs (AMD EPYC).", "r²SCAN+U single point with independent-particle optics (16 atoms, 108 k-points, 152 bands, k·p interpolation between the k-points, spin-polarised): 2.1 min on 4 vCPUs (AMD EPYC).", "r²SCAN+U single point with independent-particle optics (16 atoms, 108 k-points, 1 k-point for the optics, 54 empty bands, spin-polarised): 14 s on 16 vCPUs (Intel Xeon).", "Together these used 21 vCPU-minutes."]}}